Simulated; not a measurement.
{"material": "amorphous Si₄₄Al₃₃Ca₂₃ oxynitride with 50% N", "nominal_atomic_percent": {"Al": 14.45, "Ca": 10.07, "N": 28.11, "O": 28.11, "Si": 19.26}, "how_its_cells_were_made": "The learned potential PET-MAD-S 1.6 cooled 6 melts of about 102 atoms (starting temperature 3500 to 4100 K) at 77 to 90 K/ps, with its pressure corrected to DFT's, to 45% of their starting temperature, and then to 300 K in a few ps. VASP, in r²SCAN+rVV10 without spin, then relaxed each glass's atoms and volume at 0 K. Springs kept the hot anions from pairing. So fast a quench leaves more disorder than a real glass has, and the composition may really crystallise or unmix.", "cell": "Number 2 of 6. One cell's values scatter about the glass's.", "atoms_in_the_cell": {"Al": 14, "Ca": 11, "N": 28, "O": 28, "Si": 19}, "structure": {"method": "A learned potential's quench, last relaxed in r²SCAN+rVV10 by our DFT code.", "cubic_cell_side_angstrom": 10.77, "positions_angstrom": {"Al": [[8.65, 8.98, 6.83], [8.7, 5.01, 4.19], [5.74, 3.52, 0.92], [10.7, 8.64, 1.84], [7.12, 5.75, 6.71], [8.73, 3.19, 1.63], [4.21, 7.67, 10.35], [2.98, 1.83, 1.24], [2.14, 9.55, 2.58], [6.56, 0.76, 8.09], [3.42, 10.5, 7.76], [7.32, 0.87, 0.17], [9.28, 2.16, 9.34], [8.8, 7.93, 3.97]], "Ca": [[2.9, 7.64, 5.09], [1.63, 1.71, 3.98], [5.86, 1.97, 3.44], [4.26, 2.84, 6.5], [7.64, 6.43, 1.26], [1.82, 5.43, 8.68], [5.8, 8.62, 7.51], [0.71, 1.45, 7.14], [10.75, 0.87, 1.26], [9.21, 6.41, 8.76], [5.66, 9.17, 2.39]], "N": [[1.02, 10.09, 6.02], [2.05, 9.32, 8.43], [9.31, 3.59, 5.18], [7.38, 10.27, 6.95], [0.41, 9.35, 0.05], [3.16, 5.54, 1.58], [0.61, 5.49, 0.32], [1.58, 7.82, 2.07], [7.08, 2.34, 1.38], [9.21, 9.28, 5.1], [3.51, 9.4, 10.77], [7.55, 1.6, 9.31], [1.65, 3.11, 1.71], [5.32, 7.36, 0.96], [5.22, 6.99, 6.01], [5.89, 10.5, 4.36], [1.68, 3.29, 9.69], [5.07, 10.49, 8.72], [3.71, 1.42, 10.46], [9.53, 6.49, 4.81], [3.16, 5.16, 6.63], [5.77, 4.8, 7.58], [2.93, 1.5, 7.79], [4.64, 6.68, 8.82], [0.03, 5.23, 7.11], [9.91, 3.0, 0.18], [0.38, 10.0, 3.14], [9.97, 9.02, 8.23]], "O": [[9.82, 2.75, 7.77], [10.49, 0.76, 9.3], [1.34, 5.8, 4.77], [3.73, 1.25, 4.64], [9.13, 7.98, 2.21], [5.2, 4.2, 10.2], [5.85, 4.94, 1.99], [8.57, 4.72, 2.48], [0.91, 7.56, 6.55], [1.59, 3.12, 5.72], [7.81, 1.37, 4.62], [7.25, 5.9, 9.83], [3.96, 9.76, 6.23], [6.99, 7.65, 3.74], [4.65, 6.61, 3.53], [6.94, 5.35, 4.89], [6.04, 1.53, 6.48], [2.39, 0.45, 2.03], [3.11, 4.1, 3.98], [9.58, 2.15, 2.85], [10.37, 1.08, 5.02], [2.34, 7.28, 10.32], [8.33, 4.78, 7.43], [5.84, 10.68, 0.61], [4.21, 2.96, 1.96], [3.53, 9.43, 3.7], [8.76, 10.38, 0.06], [7.79, 7.4, 7.18]], "Si": [[4.55, 5.93, 7.18], [4.26, 10.49, 4.79], [5.95, 6.67, 4.53], [4.74, 6.15, 1.92], [1.97, 8.99, 10.11], [1.78, 6.5, 1.02], [2.22, 4.55, 5.37], [9.25, 2.1, 4.44], [2.93, 4.07, 2.35], [9.99, 10.02, 9.72], [0.7, 3.79, 0.28], [10.61, 10.14, 4.77], [2.77, 2.14, 9.28], [5.84, 5.34, 9.23], [0.1, 6.3, 5.8], [9.62, 4.03, 6.83], [0.76, 9.06, 7.32], [6.88, 0.37, 5.59], [4.56, 10.68, 10.32]]}}, "density": {"method": "The volume that VASP's r²SCAN+rVV10 gave after the learned potential's quench.", "known_error": "It was 4% from the measured density (root mean square) in 45 oxide glasses and dense films.", "g_per_cm3": 2.91}, "thermal_conductivity": {"method": "Calculated by the harmonic theory of Allen and Feldman, in r²SCAN+rVV10 without spin, by our plane-wave PAW DFT code. That relaxed the cell's atoms again at its volume, to 0.003 eV/Å, and found its force constants by perturbation theory, at 500 eV and Γ. They were interpolated to 4×4×4 wavevectors, with the long-ranged forces of the Born charges. A mode's diffusivity sums its couplings to the others by the heat flux, and we gave that sum's delta function a Gaussian's standard deviation of 1.5 meV, which is four spacings of the lower half of the modes. The modes have Bose–Einstein statistics, and the structure is frozen at every temperature. Anharmonicity, the long free paths of sound waves, any electrons' heat and a film's interfaces are left out.", "known_error": "It usually reads low, and it failed its check on films. For about 55 bulk oxide glasses at room temperature, it gave a median 0.8 of the measured value, and 0.65 to 1.1 for eight in ten. About a quarter of those were measured as diffusivities, which we multiplied by our own heat capacities. For 19 oxide and nitride films the median was 0.8 too, but that range was 0.5 to 1.6, and it predicted the changes between one laboratory's films no better than assuming none. In–Zn and In–Ga–Zn oxides read 0.45 to 0.75, and no oxide of Hf or Zr could be checked. Other temperatures are nearly unchecked, and the cold values can be much lower still, as Si₃N₄'s was at 100 K.", "at_300_k_w_per_m_k": 1.1, "along_x_y_and_z_at_300_k_w_per_m_k": [1.09, 1.11, 1.11], "by_temperature_w_per_m_k": {"100 K": 0.481, "150 K": 0.722, "200 K": 0.893, "250 K": 1.01, "300 K": 1.1, "400 K": 1.22, "500 K": 1.28, "600 K": 1.32}}, "dielectric_response": {"method": "Perturbation theory in r²SCAN+rVV10 by our DFT code, on a shifted 2×2×2 mesh, with the ions' part from the harmonic modes at Γ. One soft mode can dominate that part in a cell.", "known_error": "These weren't themselves checked against measurements. In 356 oxide cells both constants were a median 2% above those of a method in VASP, whose static constant erred by about 25% against measured oxides. That one was 1.6 to 1.8 times too high for five of nine films with much La or Zr, and only 0.4 to 0.6 of the four highest measured constants, those of Nb₂O₅, SrTa₂O₆, LaLuO₃ and a bismuth borate.", "electronic_dielectric_constant": 3.4, "static_dielectric_constant": 8.83, "mean_born_charges_e": {"Al": 2.61, "Ca": 2.39, "N": -2.3, "O": -2.0, "Si": 3.03}}, "run_times": ["r²SCAN+rVV10 relaxation, perturbation theory with a field and Allen–Feldman sums in our DFT code (100 atoms): 358 s on 16 vCPUs (AMD EPYC)."]}